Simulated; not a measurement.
{"formula": "ZrIrGa2", "space_group": "Cmcm", "property": "relaxed structure and formation energy", "method": {"name": "r²SCAN", "program": "dft", "known_error": "On alloys and other crystals with few anions or none in our tests, it missed measured formation enthalpies by 0.05 eV per atom and volumes by 1.5% on average. Its competing phases and elements may have used any of our builds. Put on one zero, their energies agreed within 0.13 meV per atom in nine of ten, but about one magnetic run in fifty ended in another state."}, "notes": ["A learned potential took the relaxation's first steps, and DFT finished it. No distortion of lower symmetry was looked for, except any that an order of spins or orbitals brings, so the crystal may be unstable against one.", "The values with spin–orbit coupling rest on a further run, with no atom moved. All the others leave it out.", "The hull is built from a list of measured and predicted phases of these elements, in the same method. Most of those were relaxed by a learned potential and then loosely by DFT, which in a few left the potential's cell as it was.", "In our tests the cohesive energies of 22 transition metals missed by 0.4 eV per atom on average, and a compound carries its elements' errors in proportion.", "The states at the Fermi level are averaged over about 0.1 eV.", "The formation energy is relative to ω-Zr (lower in r²SCAN than its usual form), fcc Ir and α-Ga."], "structure": {"cell": {"a": 4.238, "b": 9.722, "c": 6.45}, "sites": [["Zr", "4c", 0, 0.0851, 0.25], ["Ir", "4c", 0, 0.7988, 0.25], ["Ga", "8f", 0, 0.3703, 0.0491]], "relaxed_in": "r²SCAN", "before_relaxation": {"source": "a calculated one from the Alexandria database", "space_group": "Cmcm", "cell": {"a": 4.274, "b": 9.806, "c": 6.487}, "sites": [["Zr", "4c", 0, 0.0849, 0.25], ["Ir", "4c", 0, 0.8002, 0.25], ["Ga", "8f", 0, 0.3703, 0.0478]]}}, "values": {"formation_energy_eV_per_atom": -0.769, "energy_above_hull_meV_per_atom": 25, "cohesive_energy_eV_per_atom": 5.39, "band_gap_eV": 0.0, "states_at_fermi_level_per_eV_per_atom": 0.37, "unenhanced_sommerfeld_coefficient_mJ_per_K2_per_mol_of_atoms": 0.88, "density_g_per_cm3": 10.57, "volume_Å3_per_atom": 16.61, "magnetic_order": "none", "formation_energy_with_spin_orbit_eV_per_atom": -0.764, "band_gap_with_spin_orbit_eV": 0.0, "states_at_fermi_level_with_spin_orbit_per_eV_per_atom": 0.38, "dimensions_of_bonding": 3, "is_polar": false, "nearest_neighbours_Å": {"Ir–Ga": 2.53, "Zr–Ir": 2.78}, "neighbours": {"Zr": "5 Ir (1 at 2.78, 2 at 2.97 and 2 at 3.42 Å), 10 Ga (4 at 2.90, 2 at 3.06 and 4 at 3.24 Å) and 2 Zr at 3.62 Å", "Ir": "6 Ga (2 at 2.53 and 4 at 2.58 Å) and 5 Zr (1 at 2.78, 2 at 2.97 and 2 at 3.42 Å)", "Ga": "3 Ir (1 at 2.53 and 2 at 2.58 Å), 2 Ga at 2.59 and 2.60 Å and 5 Zr (2 at 2.90, 1 at 3.06 and 2 at 3.24 Å) [2 more Ga at 3.22 Å]"}, "shortest_distances_of_other_pairs_Å": {"Ir–Ir": 3.97}, "lowest_mixture_of_other_formulas": [{"formula": "ZrIrGa", "space_group": "P-62m", "share_of_atoms": 0.469, "formation_energy_eV_per_atom": -0.932, "structure_is_by_analogy": true}, {"formula": "Zr2Ir3Ga9", "space_group": "Cmcm", "share_of_atoms": 0.438, "formation_energy_eV_per_atom": -0.618, "structure_is_by_analogy": true}, {"formula": "ZrGa2", "space_group": "Imma", "share_of_atoms": 0.094, "formation_energy_eV_per_atom": -0.642, "structure_is_from": "our own calculations"}], "energy_above_that_mixture_meV_per_atom": -2}, "notes_on_the_results": {"notes": ["The crystal lies 25 meV per atom above another structure of this formula, one built by analogy with a form of ZrCoGa₂, in space group I4mm. That structure has a formation energy of −0.794 eV per atom and 16.7 Å³ per atom, and is listed with 40 atoms in its primitive cell. On its own mesh of k-points, that structure's gap is zero in r²SCAN.", "The ZrGa₂ in the mixture lies 26 meV per atom below a measured form, which is in space group Cmmm (COD 1522709).", "The relaxed crystal is itself among the listed phases, one from Alexandria.", "No lower state came from starting with parallel or opposed spins."]}, "run_times": {"relaxation_and_ground_state": ["The learned potential PET-MAD, first guess at the structure, which DFT may not use (8 atoms): 10 s on 4 vCPUs (Intel Xeon).", "r²SCAN single point, 12 runs: from 4 s (8 atoms, 72 k-points, spin-polarised) to 52 s (16 atoms, 120 k-points, spin-polarised, light settings) on 4 vCPUs, summing to 5.4 min.", "r²SCAN relaxation, 2 runs (8 atoms): 17 s (300 k-points, 6 steps) and 26 s (648 k-points, 4 steps) on 4 vCPUs (AMD EPYC).", "r²SCAN single point with band energies (8 atoms, 320 k-points, bands at 261 k-points): 17 s on 4 vCPUs (AMD EPYC 9R45).", "r²SCAN single point with density of states (8 atoms, 162 k-points, 1,296-point k-mesh for the density of states): 16 s on 4 vCPUs (AMD EPYC 9R45).", "r²SCAN+SOC single point with density of states (8 atoms, 162 k-points, 1,296-point k-mesh for the density of states): 98 s on 4 vCPUs (Intel Xeon Platinum 8375C).", "Together these used 34 vCPU-minutes."]}}